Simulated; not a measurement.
{"formula": "Rh2AuIn", "space_group": "P4/mmm", "property": "plasma frequency and Fermi velocity", "method": {"name": "r²SCAN", "program": "The DFT code and BoltzTraP2 26.3.1", "known_error": "In our tests on 28 metals, its plasma frequencies missed the measured ones by 13% in the median and were mostly too high, most of all in the magnets Fe and FeSn, at 1.7 and 2.6 times the measured."}, "notes": ["BoltzTraP2 interpolated the bands from 720 irreducible k-points. The sums over the Fermi surface are at 300 K, without spin–orbit coupling. The plasma frequency is Drude's, unscreened. All electrons are taken to have one mean free path λ, which isn't calculated. Correlations that make electrons heavier are left out.", "These are the figures of the magnetic order that is given, and can change much with that order.", "The remaining notes are on the crystal's structure and ground state.", "The magnetic orders were compared without spin–orbit coupling, which is strong on Rh, and can change which is lowest."], "caution": "The crystal's structure or ground state is in some doubt; see the notes after the results.", "structure": {"cell": {"a": 4.419, "c": 3.283}, "sites": [["Rh", "2e", 0, 0.5, 0.5], ["Au", "1a", 0, 0, 0], ["In", "1c", 0.5, 0.5, 0]], "relaxed_in": "r²SCAN", "starting_structure": "a calculated one from the Alexandria database"}, "values": {"plasma_frequency_eV": 4.52, "rms_fermi_velocity_1e5_m_per_s": 4.35, "resistivity_times_mean_free_path_1e-16_ohm_m2": 12.0, "lowest_plasma_frequency_eV": 4.49, "highest_plasma_frequency_eV": 4.54, "resistivity_times_mean_free_path_along_best_axis_1e-16_ohm_m2": 11.6, "resistivity_times_mean_free_path_along_worst_axis_1e-16_ohm_m2": 12.9, "spin_polarisation_of_current_percent": -3}, "ground_state": {"method": "r²SCAN", "program": "dft", "energy_above_hull_meV_per_atom": 82, "magnetic_order": "ferromagnetic"}, "notes_on_the_results": {"notes": ["The plasma frequency is 4.54 eV in the ab plane and 4.49 along c, with a root mean square of 4.52.", "The resistivity times λ is 11.6 × 10⁻¹⁶ Ω m² in the ab plane and 12.9 along c, with a harmonic mean of 12.0.", "The mean plasma frequency is 3.15 eV for the majority spin and 3.24 eV for the minority spin, which add in squares. In these sums the two spins have 0.20 and 0.47 states per eV and atom, with root-mean-square velocities of 5.57 and 3.72 × 10⁵ m/s. With one relaxation time, the current's spin polarisation is 3%, in favour of the minority spin.", "The remaining notes are on the crystal's structure and ground state.", "DFT often gives a metal weak moments that the real one lacks, so this one's may not be real."]}, "run_times": {"this_property": ["r²SCAN single point with band energies, 5 runs (4 atoms, 3,240 k-points, spin-polarised): from 12 s (bands at 294 k-points) to 14 s (bands at 720 k-points) on 16 vCPUs (AMD EPYC), summing to 65 s.", "BoltzTraP2, band interpolation and Boltzmann transport, 3 runs (4 atoms, 12 bands): from 11 s (120 irreducible k-points) to 16 s (720 irreducible k-points) on 4 vCPUs (Intel Xeon), summing to 39 s.", "Together these used 20 vCPU-minutes."]}}